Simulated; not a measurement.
{"formula": "CaCoRuB2", "space_group": "I-4m2", "property": "optical response and colour of a metal", "method": {"name": "r²SCAN", "program": "dft", "known_error": "In our tests on 21 metals, its reflectance near 633 nm missed the measured one by 4 percentage points in the median, but by 19 to 28 in copper, TiN and AuAl₂, and in an earlier test by 38 in VN."}, "notes": ["The spectrum is that of independent particles, without local fields or spin–orbit coupling. The free electrons' damping isn't calculated, but taken as 0.1 eV. The transitions between bands are smeared by 0.1 eV, and their lifetimes, which would smooth peaks and dips, are left out.", "A reflectance is a flat surface's at normal incidence, and the colour is that of its mirror reflection in daylight. They and ε are means over polarisations. The film is free-standing and has that mean ε, and the sunlight is AM1.5G. The sphere is far smaller than the wavelength, and a value for a range is a mean over photon energy. The dip is the lowest clear local minimum from 390 to 750 nm, and its place is only rough.", "The lowest plasmon is taken as the first energy at which ε₁ rises through zero with an ε₂ under 2, or under 5 if that zero is sharp. The strongest peak of energy loss can lie far higher. Over 8 eV ε₁ often grazes zero, so the plasmon can be many eV wide, and another zero could have counted. Its energy hasn't been tested against measurement.", "The remaining notes are on the crystal's structure and ground state.", "r²SCAN puts the magnetic metals Cr, Fe and Co too low in energy beside many of their compounds, so one that has been made can seem unstable, most of all where that element is among its competing phases."], "structure": {"cell": {"a": 3.772, "c": 9.863}, "sites": [["Ca", "2a", 0, 0, 0], ["Co", "2c", 0, 0.5, 0.25], ["Ru", "2d", 0, 0.5, 0.75], ["B", "4e", 0, 0, 0.3242]], "relaxed_in": "r²SCAN", "starting_structure": "a calculated one from the Alexandria database"}, "values": {"unscreened_plasma_energy_of_free_electrons_eV": 4.01, "least_unscreened_plasma_energy_over_polarisations_eV": 2.72, "polarisation_of_plasmon_and_onset": "across c", "lowest_plasmon_eV": 14.78, "interband_onset_eV": null, "reflectance_percent": {"450 nm": 32, "550 nm": 40, "633 nm": 36, "650 nm": 36}, "permittivity_at_633_nm": {"ε1": 6.2, "ε2": 11}, "dip_in_reflectance": {"wavelength_nm": 440, "reflectance_percent": 31}, "interband_ε2": {"0.5 eV": 7.6, "0.75 eV": 9.1, "1 eV": 11, "1.25 eV": 7.7, "1.5 eV": 8.1, "2 eV": 11, "3 eV": 8.2, "5 eV": 6.3}, "colour_CIELAB": {"L*": 68, "a*": -6, "b*": 7, "C*": 9}, "sunlight_absorbed_by_an_opaque_piece_percent": 59, "daylight_through_a_10_nm_film_percent": 38, "width_of_hyperbolic_range_eV": 0.0, "absorption_of_a_small_sphere_in_water_um2_per_um3": {"400 to 700 nm": 14, "700 to 1350 nm": 8.0}, "mean_interband_ε2_from_800_to_2500_nm": 8.9}, "ground_state": {"method": "r²SCAN", "program": "dft", "energy_above_hull_meV_per_atom": 18, "magnetic_order": "none"}, "notes_on_the_results": {"notes": ["The free electrons' plasma energy is 4.01 eV (4.5 across c and 2.7 along c). The plasmon is given for light polarised across c, where the crystal conducts best. That polarisation's ε₁ first rises through zero at 1.34 eV, but with an ε₂ of 9.8 that is too damped to count as a plasmon. The lowest zero that is sharp, or has little loss, is the plasmon at 14.78 eV.", "Up to 8 eV, the mean ε₂ of the transitions between bands has local peaks of 11 at 1.0 eV, 12 at 2.2 eV, 11 at 3.9 eV and 6.3 at 6.9 eV. For light polarised across c, the ε₂ of the transitions between bands is already over 1 at 0.3 eV, the lowest energy that is looked at, so no onset is given. A clear window, in which it stays under 1 just above the plasmon, is looked for only where the plasmon lies under 5 eV.", "At 633 nm, by axis, ε is 6.4 + 14i across c and 5.8 + 4.0i along c. Depending on the polarisation, it reflects 43% across c and 23% along c, a contrast of 20 points.", "Between 0.5 and 5 eV, a small sphere of it in water absorbs with its most prominent peak at 0.72 eV, where its cross-section for each volume is 9.5 μm² per μm³ and ε is −3.1 + 3.1i for the polarisation that absorbs most. By 5 eV that cross-section has risen further, to 52. The sphere's plasmon needs ε₁ near −3.5 and a small ε₂.", "From 5.46 eV to 6.23 eV, ε₁ is negative for one polarisation and positive for another, and that is the widest of several such stretches. But to count as hyperbolic it has to be larger in size than ε₂ in both, and no such range is 0.05 eV wide. Within that stretch it comes nearest at 5.88 eV, where ε is −1.2 + 5.9i across c and 3.2 + 4.5i along c."]}, "run_times": {"this_property": ["r²SCAN single point with independent-particle optics (5 atoms, 864 k-points, 63 bands, k·p interpolation between the k-points): 48 s on 4 vCPUs (AMD EPYC)."]}}